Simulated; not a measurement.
{"formula": "Sr5Pa3O12", "space_group": "P-62m", "property": "relaxed structure and formation energy", "method": {"name": "r²SCAN", "program": "dft", "known_error": "On compounds of Pa to Cm in our tests, with or without rVV10, it missed over 50 measured formation enthalpies by 0.07 to 0.08 eV per atom and 147 volumes by 2.2% on average. Its competing phases and elements may have used any of our builds. Put on one zero, their energies agreed within 0.13 meV per atom in nine of ten, but about one magnetic run in fifty ended in another state."}, "notes": ["A learned potential took the relaxation's first steps, and DFT finished it. No distortion of lower symmetry was looked for, except any that an order of spins or orbitals brings, so the crystal may be unstable against one.", "The values with spin–orbit coupling rest on a further run, with no atom moved and the spins started along c. All the others leave it out. With Pa to Cm we haven't tested the coupling's effect on the formation energy against measurement, and it can differ much between functionals and between programs.", "The hull is built from a list of measured and predicted phases of these elements, in the same method. Most of those were relaxed by a learned potential and then loosely by DFT, which in a few left the potential's cell as it was.", "In our tests the cohesive energies of Th to Cm missed by up to 1 eV per atom.", "The states at the Fermi level are averaged over about 0.1 eV.", "A label such as Sr1 counts that element's sites, in the structure's order.", "The formation energy is relative to fcc Sr (ferromagnetic in r²SCAN, unlike the real metal; the moments lower that metal by about 8 meV per Sr atom), tetragonal Pa and O₂ molecules.", "Our list of phases has no other structure of this formula, so none was compared.", "Few compounds of Pa have been made, so a missing competing phase is likelier than usual.", "Protactinium has no stable isotope, so this crystal is radioactive.", "r²SCAN can give a metal moments that are too large, or that the real one lacks, and can choose the wrong order."], "caution": "Some of these results are doubtful; see the notes after them.", "values": {"formation_energy_eV_per_atom": -3.545, "energy_above_hull_meV_per_atom": 0, "cohesive_energy_eV_per_atom": 6.65, "band_gap_eV": 0.0, "states_at_fermi_level_per_eV_per_atom": 0.33, "unenhanced_sommerfeld_coefficient_mJ_per_K2_per_mol_of_atoms": 0.79, "density_g_per_cm3": 6.77, "volume_Å3_per_atom": 16.24, "magnetic_order": "ferromagnetic", "kind_of_order_is_decided_in_this_method": false, "net_moment_μB_per_formula_unit": 1.0, "formation_energy_with_spin_orbit_eV_per_atom": -3.559, "band_gap_with_spin_orbit_eV": 0.0, "states_at_fermi_level_with_spin_orbit_per_eV_per_atom": 0.35, "dimensions_of_bonding": 3, "is_polar": false, "nearest_neighbours_Å": {"Pa–O": 2.14, "Sr–O": 2.46}, "neighbours": {"Sr1": "9 O (6 at 2.66 and 3 at 2.95 Å)", "Sr2": "7 O (1 at 2.46, 2 at 2.60 and 4 at 2.63 Å)", "Pa": "6 O (2 at 2.14, 2 at 2.24 and 2 at 2.28 Å) [PaO₆ octahedron, angles 74 to 108°]", "O1": "2 Pa at 2.24 Å and 3 Sr (1 at 2.46 and 2 at 2.95 Å)", "O2": "2 Pa at 2.28 Å (105° apart) and 2 Sr at 2.60 Å", "O3": "1 Pa at 2.14 Å and 4 Sr (2 at 2.63 and 2 at 2.66 Å)"}, "shortest_distances_of_other_pairs_Å": {"Sr–Sr": 3.62, "Pa–Pa": 3.62, "Sr–Pa": 3.71}, "lowest_mixture_of_other_formulas": [{"formula": "Sr4Pa2O9", "space_group": "P2_1/c", "share_of_atoms": 0.675, "formation_energy_eV_per_atom": -3.536, "structure_is_by_analogy": true}, {"formula": "Sr2PaO4", "space_group": "Pbam", "share_of_atoms": 0.228, "formation_energy_eV_per_atom": -3.388, "structure_is_from": "Alexandria"}, {"formula": "Sr2Pa11O26", "space_group": "P-1", "share_of_atoms": 0.098, "formation_energy_eV_per_atom": -3.867, "structure_is_by_analogy": true}], "energy_above_that_mixture_meV_per_atom": -11}, "structure": {"cell": {"a": 10.179, "c": 3.619}, "sites": [["Sr", "2c", "1/3", "2/3", 0], ["Sr", "3f", 0.2849, 0, 0], ["Pa", "3g", 0.656, 0, 0.5], ["O", "3f", 0.5264, 0, 0], ["O", "3f", 0.7922, 0, 0], ["O", "6k", 0.2052, 0.4468, 0.5]], "relaxed_in": "r²SCAN", "before_relaxation": {"source": "a guess, made by putting other elements into another crystal's structure, and relaxing or resizing it with learned potentials", "space_group": "P-62m", "cell": {"a": 10.21, "c": 3.616}, "sites": [["Sr", "2c", "1/3", "2/3", 0], ["Sr", "3f", 0.2857, 0, 0], ["Pa", "3g", 0.6576, 0, 0.5], ["O", "3f", 0.5273, 0, 0], ["O", "3f", 0.7915, 0, 0], ["O", "6k", 0.2059, 0.4472, 0.5]]}}, "notes_on_the_results": {"notes": ["Through its 9 O, Sr1 shares faces with 5 Sr, edges with 6 Pa, and corners with 9 Sr. Through its 7 O, Sr2 shares faces with 2 Sr, edges with 2 Sr and 4 Pa, and corners with 6 Sr and 2 Pa. Through its 6 O, Pa shares edges with 8 Sr and 2 Pa, and corners with 2 Sr.", "The relaxed crystal is itself among the listed phases, one built by analogy with a form of Ba₅Pa₃O₁₂.", "The magnetic order is undecided, since the lowest states are too close to rank with confidence.", "r²SCAN puts the filled 5f levels of protactinium too high and the empty ones too low, which can close a gap, and then makes its magnetic order unreliable. Such salts are usually insulators, so the real crystal may well have a gap."]}, "run_times": {"relaxation_and_ground_state": ["The learned potential PET-MAD, first guess at the structure, which DFT may not use (20 atoms): 18 s on 4 vCPUs (AMD EPYC).", "r²SCAN single point, 2 runs (20 atoms): 26 s (144 k-points, light settings) and 39 s (63 k-points, spin-polarised) on 4 vCPUs (Intel Xeon).", "r²SCAN single point, 14 runs (spin-polarised): from 16 s (20 atoms, 144 k-points, light settings) to 3.8 min (40 atoms, 252 k-points) on 16 vCPUs, summing to 13 min.", "r²SCAN relaxation, 2 runs (spin-polarised): 51 s (40 atoms, 175 k-points, 4 steps) and 77 s (20 atoms, 160 k-points, 6 steps) on 16 vCPUs.", "r²SCAN single point with band energies, 2 runs (20 atoms, 504 k-points, spin-polarised): 28 s (bands at 19 k-points) and 46 s (bands at 100 k-points) on 16 vCPUs (AMD EPYC).", "r²SCAN single point with density of states (20 atoms, 72 k-points, 576-point k-mesh for the density of states, spin-polarised): 17 s on 16 vCPUs (AMD EPYC).", "r²SCAN+SOC single point with density of states (20 atoms, 72 k-points, 576-point k-mesh for the density of states): 57 s on 16 vCPUs (AMD EPYC).", "Together these used 4.8 vCPU-hours."]}}